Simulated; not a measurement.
{"formula": "Ca3Sc2TaN6", "space_group": "C2/m", "property": "electric field gradients and quadrupole couplings", "method": {"name": "r²SCAN", "program": "dft", "known_error": "In our tests on 74 crystals, 83 quadrupole couplings of various elements lay typically 10% from the measured ones, and within 25% four times in five, though small ones can be far off."}, "notes": ["The gradients are for atoms at rest. Vzz is the tensor's principal value of largest size. A coupling is the size of eQVzz/h, for the isotope's tabulated quadrupole moment Q (Stone, IAEA, INDC(NDS)-0833, 2021). A site's number counts its element's sites in the structure's order.", "Spin–orbit coupling is left out, which can move the gradients at and beside Ta. In our tests it moved some heavy elements' by next to nothing, and Bi's in Bi₂Se₃ by over half."], "values": {"sites": {"Ca1": {"Vzz_1e21_V_per_m2": -3.03, "asymmetry": 0.68, "isotope": "43Ca", "quadrupole_coupling_size_MHz": 2.99, "highest_NQR_line_MHz": 0.608}, "Ca2": {"Vzz_1e21_V_per_m2": -2.59, "asymmetry": 0.17, "isotope": "43Ca", "quadrupole_coupling_size_MHz": 2.56, "highest_NQR_line_MHz": 0.547}, "Sc": {"Vzz_1e21_V_per_m2": 1.04, "asymmetry": 0.06, "Vzz_axis": "at 58° to its shortest bond (to N)", "isotope": "45Sc", "quadrupole_coupling_size_MHz": 5.53, "highest_NQR_line_MHz": 1.19}, "Ta": {"Vzz_1e21_V_per_m2": 3.28, "asymmetry": 0.25, "isotope": "181Ta", "quadrupole_coupling_size_MHz": 252, "highest_NQR_line_MHz": 53.6}, "N1": {"Vzz_1e21_V_per_m2": 0.36, "asymmetry": 0.24, "isotope": "14N", "quadrupole_coupling_size_MHz": 0.176, "highest_NQR_line_MHz": 0.143}, "N2": {"Vzz_1e21_V_per_m2": 0.37, "asymmetry": 0.28, "isotope": "14N", "quadrupole_coupling_size_MHz": 0.184, "highest_NQR_line_MHz": 0.151}}}, "structure": {"cell": {"a": 5.628, "b": 9.75, "c": 5.84, "beta": 108.78}, "sites": [["Ca", "2a", 0, 0, 0], ["Ca", "4g", 0, 0.3321, 0], ["Sc", "4h", 0, 0.1664, 0.5], ["Ta", "2d", 0, 0.5, 0.5], ["N", "4i", 0.254, 0, 0.7126], ["N", "8j", 0.2297, 0.3414, 0.7133]], "relaxed_in": "r²SCAN", "starting_structure": "a calculated one from the Alexandria database"}, "ground_state": {"method": "r²SCAN", "program": "dft", "energy_above_hull_meV_per_atom": 70, "magnetic_order": "none"}, "notes_on_the_results": {"notes": ["At Ca1, Ca2, Ta, N1 and N2, a coarser mesh of k-points may change the gradient by up to a quarter, or by 0.04 × 10²¹ V/m² where it is small.", "The remaining notes are on the crystal's structure and ground state.", "The ground state's Fermi level lies about 0.6 eV below a gap of about 1.1 eV, with 1 hole between them for every 12 atoms."]}, "run_times": {"this_property": ["r²SCAN single point with electric field gradients, 2 runs (12 atoms): 12 s (648 k-points) and 25 s (1,440 k-points) on 16 vCPUs."]}}